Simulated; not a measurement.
{"material": "amorphous Si₇₇Al₁₃La₁₀ oxide", "nominal_atomic_percent": {"Al": 4.51, "La": 3.47, "O": 65.34, "Si": 26.69}, "how_its_cells_were_made": "The learned potential PET-MAD-S 1.6 cooled 6 melts of about 101 atoms (starting temperature 4000 to 4500 K) at 88 to 99 K/ps, with its pressure corrected to DFT's, to 45% of their starting temperature, and then to 300 K in a few ps. VASP, in r²SCAN+rVV10 without spin, then relaxed each glass's atoms and volume at 0 K. Springs kept the hot anions from pairing. So fast a quench leaves more disorder than a real glass has, and the composition may really crystallise or unmix.", "cell": "Number 2 of 6. One cell's values scatter about the glass's.", "atoms_in_the_cell": {"Al": 4, "La": 4, "O": 66, "Si": 27}, "structure": {"method": "A learned potential's quench, last relaxed in r²SCAN+rVV10 by our DFT code.", "cubic_cell_side_angstrom": 11.299, "positions_angstrom": {"Al": [[4.4, 8.24, 10.0], [9.31, 7.1, 6.23], [10.02, 5.15, 3.48], [1.93, 9.05, 8.86]], "La": [[1.05, 6.19, 5.54], [4.97, 5.73, 4.8], [4.37, 10.37, 3.37], [2.01, 1.52, 2.12]], "O": [[10.68, 10.37, 0.01], [0.97, 8.61, 7.38], [11.15, 10.99, 6.84], [5.15, 3.11, 8.27], [1.45, 6.37, 8.84], [5.06, 6.61, 2.69], [5.73, 9.31, 9.82], [7.92, 10.1, 3.78], [6.22, 3.5, 3.39], [9.07, 1.23, 3.78], [8.59, 0.15, 6.0], [7.81, 8.36, 1.77], [10.74, 10.16, 2.61], [10.16, 3.85, 8.28], [5.14, 2.68, 5.63], [4.26, 1.53, 3.36], [1.37, 4.26, 7.41], [10.53, 1.29, 1.65], [10.44, 5.82, 10.03], [2.87, 9.05, 10.47], [1.84, 3.7, 2.06], [4.3, 0.81, 7.4], [1.97, 3.99, 10.0], [0.42, 5.75, 3.14], [7.84, 10.62, 8.63], [0.21, 8.31, 9.78], [2.67, 6.14, 1.63], [3.71, 5.26, 8.41], [8.34, 5.15, 2.85], [3.52, 9.9, 6.23], [1.18, 8.83, 0.96], [0.25, 0.53, 4.39], [6.01, 10.28, 1.95], [8.52, 10.9, 1.37], [10.02, 6.01, 5.04], [3.56, 8.2, 8.31], [10.42, 6.61, 7.59], [5.83, 5.27, 6.9], [9.69, 8.79, 6.52], [7.78, 6.47, 11.21], [7.65, 7.32, 5.73], [6.05, 5.17, 9.63], [8.27, 2.72, 1.85], [2.09, 0.85, 6.18], [8.38, 4.15, 10.24], [6.56, 4.41, 0.89], [0.75, 2.09, 8.77], [6.77, 1.3, 7.28], [1.59, 1.61, 11.25], [10.85, 3.32, 10.76], [4.56, 7.01, 11.23], [2.29, 10.7, 8.45], [0.35, 9.17, 4.93], [2.69, 5.16, 4.15], [10.4, 3.43, 3.31], [10.06, 7.78, 0.64], [2.05, 10.4, 3.36], [6.54, 0.91, 4.35], [8.28, 8.89, 10.48], [3.01, 7.29, 5.76], [3.62, 8.55, 1.75], [5.27, 7.91, 6.26], [7.26, 8.08, 8.17], [11.19, 2.34, 6.29], [6.63, 9.94, 6.45], [3.13, 10.93, 1.13]], "Si": [[9.6, 2.24, 2.64], [11.15, 9.4, 6.5], [5.52, 2.17, 4.11], [0.18, 3.11, 7.68], [4.07, 6.97, 1.48], [5.27, 4.73, 8.27], [1.9, 5.15, 2.68], [7.48, 11.16, 7.15], [0.54, 10.31, 3.79], [2.19, 4.93, 8.73], [3.76, 8.34, 6.68], [8.44, 7.83, 0.39], [3.01, 11.22, 7.14], [0.48, 0.87, 5.95], [1.0, 2.68, 10.3], [11.15, 8.81, 0.06], [5.33, 2.0, 7.13], [7.36, 4.01, 2.25], [6.8, 8.32, 6.64], [7.14, 5.05, 10.81], [8.04, 0.26, 4.48], [7.52, 9.9, 2.19], [9.92, 4.28, 9.85], [7.24, 9.26, 9.32], [10.11, 11.03, 1.39], [2.67, 9.47, 0.77], [11.18, 6.81, 8.99]]}}, "density": {"method": "The volume that VASP's r²SCAN+rVV10 gave after the learned potential's quench.", "known_error": "It was 4% from the measured density (root mean square) in 45 oxide glasses and dense films.", "g_per_cm3": 2.85}, "thermal_conductivity": {"method": "Calculated by the harmonic theory of Allen and Feldman, in r²SCAN+rVV10 without spin, by our plane-wave PAW DFT code. That relaxed the cell's atoms again at its volume, to 0.003 eV/Å, and found its force constants by perturbation theory, at 500 eV and Γ. They were interpolated to 4×4×4 wavevectors, with the long-ranged forces of the Born charges. A mode's diffusivity sums its couplings to the others by the heat flux, and we gave that sum's delta function a Gaussian's standard deviation of 1.5 meV, which is four spacings of the lower half of the modes. The modes have Bose–Einstein statistics, and the structure is frozen at every temperature. Anharmonicity, the long free paths of sound waves, any electrons' heat and a film's interfaces are left out.", "known_error": "It usually reads low, and it failed its check on films. For about 55 bulk oxide glasses at room temperature, it gave a median 0.8 of the measured value, and 0.65 to 1.1 for eight in ten. About a quarter of those were measured as diffusivities, which we multiplied by our own heat capacities. For 19 oxide and nitride films the median was 0.8 too, but that range was 0.5 to 1.6, and it predicted the changes between one laboratory's films no better than assuming none. In–Zn and In–Ga–Zn oxides read 0.45 to 0.75, and no oxide of Hf or Zr could be checked. Other temperatures are nearly unchecked, and the cold values can be much lower still, as Si₃N₄'s was at 100 K.", "at_300_k_w_per_m_k": 0.739, "along_x_y_and_z_at_300_k_w_per_m_k": [0.735, 0.741, 0.741], "by_temperature_w_per_m_k": {"100 K": 0.368, "150 K": 0.508, "200 K": 0.608, "250 K": 0.682, "300 K": 0.739, "400 K": 0.819, "500 K": 0.87, "600 K": 0.904}}, "dielectric_response": {"method": "Perturbation theory in r²SCAN+rVV10 by our DFT code, on a shifted 2×2×2 mesh, with the ions' part from the harmonic modes at Γ. One soft mode can dominate that part in a cell.", "known_error": "These weren't themselves checked against measurements. In 356 oxide cells both constants were a median 2% above those of a method in VASP, whose static constant erred by about 25% against measured oxides. That one was 1.6 to 1.8 times too high for five of nine films with much La or Zr, and only 0.4 to 0.6 of the four highest measured constants, those of Nb₂O₅, SrTa₂O₆, LaLuO₃ and a bismuth borate.", "electronic_dielectric_constant": 2.44, "static_dielectric_constant": 5.7, "mean_born_charges_e": {"Al": 2.75, "La": 3.75, "O": -1.7, "Si": 3.19}}, "run_times": ["r²SCAN+rVV10 relaxation, perturbation theory with a field and Allen–Feldman sums in our DFT code (101 atoms): 474 s on 16 vCPUs (AMD EPYC)."]}